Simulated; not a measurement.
{"formula": "KNa2PtO2", "space_group": "Pnnm", "property": "magnetic ground state among collinear orders", "method": {"name": "r²SCAN", "program": "dft", "known_error": "On insulators without a U in our tests, it told rightly whether a magnet has a net moment or is an antiferromagnet in 124 of 135, missed measured ordered moments by 0.4 μB on average, and gave an order to 9 of 22 that really have none. Its competing phases and elements may have used any of our builds. Put on one zero, their energies agreed within 0.13 meV per atom in nine of ten, but about one magnetic run in fifty ended in another state."}, "notes": ["The moments are spins alone, and a site's is that within a sphere whose radius is about 0.4 of its atom's shortest bond.", "The values with spin–orbit coupling rest on a further run, with no atom moved and the spins started along c. All the others leave it out.", "The magnetic orders were compared without spin–orbit coupling, which is strong on Pt, and can change which is lowest."], "caution": "Some of these results are doubtful; see the notes after them.", "values": {"magnetic_order": "antiferromagnetic", "kind_of_order_is_decided_in_this_method": false, "net_moment_μB_per_formula_unit": 0.0, "site_moments_μB": {"Pt": [0.4, -0.4], "O": [0.2, -0.2]}, "with_spin_orbit": {"sizes_of_spin_moments_μB": {"Pt": 0.33, "O": 0.17}}, "without_it_on_the_same_k_points": {"sizes_of_spin_moments_μB": {"Pt": 0.4, "O": 0.2}}, "list_of_orders": [{"order": "spins opposed in all of the Pt–Pt pairs at 4.06 Å, none at 5.41 Å and half at 5.94 Å", "energy_meV_per_magnetic_atom": -0.4}, {"order": "the ground state's order (spins opposed in none of the Pt–Pt pairs at 4.06 Å, none at 5.41 Å and all at 5.94 Å)", "energy_meV_per_magnetic_atom": -0.3}, {"order": "spins opposed in none of the Pt–Pt pairs at 4.06 Å, none at 5.41 Å and half at 5.94 Å", "energy_meV_per_magnetic_atom": -0.1}, {"order": "parallel spins", "energy_meV_per_magnetic_atom": 0}]}, "structure": {"cell": {"a": 5.411, "b": 9.774, "c": 4.057}, "sites": [["K", "2a", 0, 0, 0], ["Na", "4g", 0.4207, 0.2212, 0], ["Pt", "2c", 0, 0.5, 0], ["O", "4g", 0.2417, 0.6466, 0]], "relaxed_in": "r²SCAN", "starting_structure": "a calculated one from the Alexandria database"}, "ground_state": {"method": "r²SCAN", "program": "dft", "energy_above_hull_meV_per_atom": 49}, "notes_on_the_results": {"notes": ["By their coarse meshes of k-points, the list's energies can be several meV off.", "The lowest orders that were compared lie within 1 meV per magnetic atom of each other, so in this method the crystal would order only below about 10 K, if at all, unless other pairs of spins couple more strongly.", "The magnetic order is undecided, since the lowest states are too close to rank with confidence. One of them has a net moment of 1.0 μB per formula unit, and the values are for another. Spins are parallel out to 5.41 Å, and opposed in all of the Pt–Pt pairs at 5.94 Å and in none at 6.76 Å. The spins form alternating (010) layers, 4.9 Å apart.", "This is the lowest state found from seven collinear starts. The list's distances and energies, per Pt, are from rougher runs with fewer k-points, on the structure relaxed from parallel spins. With the full k-points, and relaxed only where that promised a gain, this state lies 0.3 meV per Pt below parallel spins. Relaxing this order promised next to no gain, so its structure is the one to which the parallel start relaxed. The order that is lowest in the list has no final run to set against this one, so the pattern of the opposed spins is in doubt. The gap depends on the order: in r²SCAN and on the same k-points, another state, with a net moment of 1.0 μB per formula unit, has a gap that is 0.11 eV narrower. The list leaves out further states, from +0.1 up.", "Without a U, the gap in r²SCAN of a compound with moments on an open d shell can be several times too narrow."]}}